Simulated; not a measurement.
{"formula": "FeSeS", "space_group": "Pmn2_1", "property": "a calculation that gave no result", "of": {"calculation": "a switching path"}, "method": {"name": "a switching path, for the crystal as relaxed in r²SCAN", "program": "The DFT code for the ground state"}, "structure": {"cell": {"a": 3.482, "b": 5.588, "c": 4.611}, "sites": [["Fe", "2a", 0, 0.2378, 0], ["Se", "2a", 0, 0.6264, 0.201], ["S", "2a", 0, 0.8806, 0.785]], "relaxed_in": "r²SCAN", "starting_structure": "a calculated one from the Open Quantum Materials Database"}, "ground_state": {"method": "r²SCAN", "program": "dft", "energy_above_hull_meV_per_atom": 32, "magnetic_order": "none"}, "notes_on_the_results": {"notes": ["The polarisation would be the change from a reference, a non-polar structure halfway to the reversed crystal, and each near one that DFT was given couldn't be relaxed, or changed too far as it relaxed. The search went on to far references, which take a large shear, or a shift of over 1.2 Å for some atom or 0.56 Å as a root mean square. A far one, in space group F-43m, lies 558 meV per atom above the crystal. It gives no polarisation, since it has no gap, or one under 0.15 eV, in r²SCAN (whose gaps are usually too narrow). Of two far references that were found, DFT was given only the one that a learned potential, PET-OMat, chose after relaxing each itself. No value here is the potential's.", "The remaining notes are on the crystal's structure and ground state.", "Another structure of this formula, one from Alexandria in space group P2_1/c, lies 5 meV per atom below the crystal.", "At its size, the gap in r²SCAN is typically 20 to 40% too narrow, by our tests, and can be under half the real one."]}, "run_times": {"this_calculation": ["r²SCAN relaxation, 4 runs (6 atoms): from 12 s (96 k-points, 11 steps) to 28 s (96 k-points, 31 steps) on 4 vCPUs (Intel Xeon), summing to 76 s.", "r²SCAN relaxation, 2 runs (6 atoms): 20 s (864 k-points, 4 steps) and 27 s (880 k-points, 7 steps) on 16 vCPUs (Intel Xeon).", "The learned potential PET-OMat, screening of polarisation-switching paths (6 atoms, 2 paths): 15 s on 4 vCPUs (AMD EPYC).", "Together these used 19 vCPU-minutes."]}}